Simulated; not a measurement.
{"case": "Zn in place of Ga at the interface of Pd(001) on GaN(0001)", "method": "The results below are calculated by density functional theory, and not measured. Each follows the name of its functional. The learned potential PET-MAD relaxed 103 starting structures. From its lowest and displacements of the best, r²SCAN in our DFT code (PAW, 500 eV, Gaussian smearing of 0.1 eV) relaxed 21 to 0.02 eV/Å on a shifted 4×2 k-mesh, and gave the listed sites' values on 7×4. The slab has a dipole correction. Its two ends are held, at the distance that PET-MAD's relaxation or else the clean cell gave, unless r²SCAN's stress across it was over 0.3 GPa and so reset that. HSE06, also in our DFT code, ran on the whole cell at r²SCAN's structures. Its value is its difference from r²SCAN on 2×2, added to r²SCAN's. Taking that on 2×2 with another shift instead moves the energies and shifts that are given by up to 0.06 eV. For 4 of HSE06's sites our DFT code warned that a state with a gap or unpaired electrons might lie lower, which wasn't pursued. Band edges are the bulk crystal's in the same functional, placed in the cell by the potential at its atoms. For the lower density, only each region's lowest site, and any undistorted rival of a distorted one, were relaxed again by r²SCAN in a wider cell, with spin where they had it and values on 3×3. The meshes leave a change of under about 0.03 eV between the densities unresolved. A site has spin only where a moment is given. Nothing has spin–orbit coupling.", "check_against_measurements": "Too few measurements were found to check this method on compounds: r²SCAN missed 5 measured shifts of the barrier, all but one by hydrogen at an unknown density, by 0.06 eV (root mean square), against 0.14 eV for guessing no change. At contacts on Si and Ge the same method failed its checks of both segregation energies and shifts. No measurement tested a segregation or partition energy at a contact on a compound, which site is lowest, the barriers themselves, or any value in HSE06 or at the lower density.", "numerical_checks": "In 24 cases at contacts, r²SCAN single points in VASP came within 0.08 eV of our DFT code's for one segregation energy each and any shift, and a finer k-mesh moved those by up to 0.04 eV. A longer search found no lower site for that energy but for a form of Se in Si that only a dense sheet can take. A slab thinner by a fifth moved four dopants' energies at one contact by up to 0.07 eV from the semiconductor's interior and 0.13 eV from the metal's.", "limits": "This is one ordered interface at 0 K, with one dopant atom in each cell. It has no steps, dislocations, vacancies, clusters or second phases, which can dominate a real sample, and nothing tests whether so much of the dopant would dissolve.", "interface": "Calculated figures here are r²SCAN's, unless another method is named. Pd (fcc, space group Fm-3m, with a = 3.91 Å before straining) is laid with its (001) face on GaN(0001), and its [1 1 0] direction along the semiconductor's [−2 1 1 0]. The semiconductor has r²SCAN's own lattice, and the contact is strained to fit it, by +2.5% along that direction and −0.3% across it, with a shear strain of 3.2%. This orientation was picked because it fits a small cell, and needn't be the one in which a real film grows. The GaN ends in a plane of 8 Ga. The next plane has 9 Pd, and the one over it 9 Pd. The bonds from the semiconductor to the contact, up to 1.2 times the sum of the covalent radii, are 21 Ga–Pd of 2.52 to 3.09 Å. The slab has 24 Å of the semiconductor under 15 Å of the contact. The contact's far face is held on the strained crystal's sites, and is bare. The clean slab is calculated without spin, though r²SCAN would give the contact moments of up to 0.4 μB an atom, which the real metal lacks. Hydrogen closes 6 of the 8 bonds of the semiconductor's far face, and lone pairs fill the rest. A thick or doped crystal would screen the semiconductor's polarisation, but this slab doesn't, so an electron's energy falls by 0.035 eV for each Å of depth. The learned potential PET-MAD searched over where the contact begins and how the two lie, with single atoms of Pd added or removed, and r²SCAN relaxed 3 of its lowest structures. The lowest of those was taken. Short anneals with that potential then found no lower arrangement of the same atoms. The search may have missed a lower structure, and kept only abrupt ones, so any mixing or further reaction of the two crystals is left out. The structure wasn't compared with a measured one.", "definitions": "The segregation energy is that of the cell with Zn on the lowest site found at the interface, less that with it on the lowest found in one side's interior, both in place of Ga. It is negative where the dopant prefers the interface, which reaches from about 3.9 Å under the boundary to 4.0 Å over it. The boundary is the height at which GaN, below, meets Pd. The energies in sites count from that lowest site at the interface. Every cell is neutral and has one dopant, so in an interior too the dopants form a sheet. Its carriers can pass to the other side, 1 to 2 nm away, so that reference isn't a bulk crystal's at a set Fermi level. The shift is the doped cell's barrier for electrons less the clean cell's, from the electrostatic potential at the deep atoms of each side, so that it includes any band bending in the first 1 to 2 nm. The barrier for holes changes by as much the other way. A barrier lies between the Fermi level and a band edge of bulk GaN, and is negative where the Fermi level is in that band. It wasn't tried in place of N or Pd or as an interstitial, where it may lie lower.", "warnings": ["HSE06 had a coarse k-mesh here, on which other contacts' shifts were up to about 0.1 eV off.", "Inside GaN the dopant trades some charge with Pd, which lowers that reference by an amount that depends on its depth and density.", "Some of these results are doubtful; see the notes after them."], "dopant_density_in_1e14_per_cm2": 1.42, "segregation_energy_eV": {"from the interior of GaN": {"r2SCAN": -1.0, "HSE06": -1.19}}, "electron_barrier_shift_eV": {"r2SCAN": 0.09, "HSE06": 0.12}, "lowest_site_at_the_interface": {"relaxed_in": "r2SCAN", "place": "the first atomic layer of GaN", "sort": "in place of Ga", "height_over_the_boundary_A": -1.0, "neighbours": "3 N at 2.01 to 2.03 Å and 4 Pd at 2.80 to 2.92 Å", "replaces_atom": 142}, "barriers_eV": {"r2SCAN": {"clean": {"for electrons": 1.34, "for holes": 1.01}, "doped": {"for electrons": 1.43, "for holes": 0.92}}, "HSE06": {"clean": {"for electrons": 1.81, "for holes": 1.38}, "doped": {"for electrons": 1.93, "for holes": 1.26}}}, "at_a_lower_density_in_r2SCAN": {"dopant_density_in_1e14_per_cm2": 0.71, "segregation_energy_eV": {"from the interior of GaN": -0.71}, "electron_barrier_shift_eV": 0.05, "neighbours_at_the_interface": "3 N at 2.03 Å and 4 Pd at 2.79 to 2.96 Å"}, "sites": [{"relaxed_in": "r2SCAN", "place": "the interior of GaN", "sort": "in place of Ga", "height_over_the_boundary_A": -14.1, "neighbours": "4 N at 2.01 to 2.02 Å", "replaces_atom": 71, "counts_as_the_interface": false, "energy_eV": {"r2SCAN": 1.0, "HSE06": 1.19}, "raises_the_upper_ends_levels_against_the_lowers_by_eV": {"r2SCAN": -1.48}}, {"relaxed_in": "r2SCAN", "place": "the fifth atomic layer of GaN", "sort": "in place of Ga", "height_over_the_boundary_A": -6.3, "neighbours": "4 N at 2.00 to 2.06 Å", "replaces_atom": 145, "counts_as_the_interface": false, "energy_eV": {"r2SCAN": 0.68}, "raises_the_upper_ends_levels_against_the_lowers_by_eV": {"r2SCAN": -0.94}}, {"relaxed_in": "r2SCAN", "place": "the third atomic layer of GaN", "sort": "in place of Ga", "height_over_the_boundary_A": -3.7, "neighbours": "4 N at 1.98 to 2.23 Å", "replaces_atom": 119, "counts_as_the_interface": true, "energy_eV": {"r2SCAN": 0.31, "HSE06": 0.28}, "electron_barrier_shift_eV": {"r2SCAN": 0.4, "HSE06": 0.46}}, {"relaxed_in": "r2SCAN", "place": "the first atomic layer of GaN", "sort": "in place of Ga", "height_over_the_boundary_A": -1.1, "neighbours": "3 N at 2.00 to 2.01 Å, 4 Pd at 2.67 to 3.20 Å and 6 Ga at 3.16 to 3.18 Å", "replaces_atom": 154, "counts_as_the_interface": true, "energy_eV": {"r2SCAN": 0.06}, "electron_barrier_shift_eV": {"r2SCAN": 0.07}}, {"relaxed_in": "r2SCAN", "place": "the first atomic layer of GaN", "sort": "in place of Ga", "height_over_the_boundary_A": -1.1, "neighbours": "3 N at 1.99 to 2.02 Å and 3 Pd at 2.70 to 3.11 Å", "replaces_atom": 136, "counts_as_the_interface": true, "energy_eV": {"r2SCAN": 0.08}, "electron_barrier_shift_eV": {"r2SCAN": 0.07}}, {"relaxed_in": "r2SCAN", "place": "the first atomic layer of GaN", "sort": "in place of Ga", "height_over_the_boundary_A": -1.1, "neighbours": "3 N at 2.01 to 2.02 Å and 4 Pd at 2.72 to 3.01 Å", "replaces_atom": 148, "counts_as_the_interface": true, "energy_eV": {"r2SCAN": 0.01, "HSE06": 0.01}, "electron_barrier_shift_eV": {"r2SCAN": 0.08, "HSE06": 0.12}}, {"relaxed_in": "r2SCAN", "place": "the first atomic layer of GaN", "sort": "in place of Ga", "height_over_the_boundary_A": -1.0, "neighbours": "3 N at 2.01 to 2.03 Å and 4 Pd at 2.80 to 2.92 Å", "replaces_atom": 142, "counts_as_the_interface": true, "energy_eV": {"r2SCAN": 0.0, "HSE06": 0.0}, "electron_barrier_shift_eV": {"r2SCAN": 0.09, "HSE06": 0.12}}], "change_in_an_electrons_potential_energy": {"about": "In r²SCAN, with the dopant on that lowest site: the median over the other atoms in slices of 4 Å, against the deep atoms of GaN.", "height_over_the_boundary_A": [-25, -22, -18, -14, -10, -6, -2, 2, 6, 10, 14, 16], "eV": [0.0, 0.0, 0.0, 0.0, 0.0, 0.0, -0.01, -0.08, -0.09, -0.08, -0.09, -0.09]}, "structures": {"about": "Cartesian positions in Å, both relaxed in r²SCAN. The doped one has the lowest site at the interface, and began from PET-MAD's relaxed structure. Atoms count from 1.", "cell": [[-6.3657, 0.0, 0.0], [3.1829, -11.0258, 0.0], [0.0, 0.0, 55.5548]], "boundary_z": 32.58, "held_atoms": [1, 2, 9, 10, 17, 18, 25, 26, 33, 34, 41, 42, 49, 50, 57, 58, 65, 66, 67, 68, 69, 70, 198, 199, 204, 205, 210, 211, 216, 217, 222, 223, 228, 229, 234, 235, 240, 241, 246, 247], "clean": ["Ga -1.651 -8.303 8.101", "N -3.171 -9.187 7.460", "Ga -1.584 -8.268 13.301", "N -1.573 -8.263 10.058", "Ga -3.173 -9.185 10.696", "N -3.174 -9.185 12.648", "N -1.584 -8.268 15.247", "Ga -3.175 -9.187 15.895", "Ga -3.171 -5.426 8.103", "N 1.604 -6.429 7.519", "Ga -3.174 -5.508 13.301", "N -3.172 -5.521 10.059", "Ga 1.606 -6.434 10.714", "N 1.600 -6.429 12.657", "N -3.175 -5.511 15.247", "Ga 1.600 -6.430 15.895", "Ga -4.698 -2.791 8.101", "N 0.012 -3.673 7.520", "Ga -4.763 -2.756 13.301", "N -4.770 -2.750 10.058", "Ga 0.010 -3.662 10.713", "N 0.009 -3.674 12.657", "N -4.766 -2.755 15.247", "Ga 0.008 -3.673 15.895", "Ga 1.675 -8.303 8.100", "N 0.012 -9.180 7.522", "Ga 1.602 -8.268 13.301", "N 1.594 -8.263 10.057", "Ga 0.010 -9.176 10.714", "N 0.009 -9.187 12.657", "N 1.600 -8.268 15.247", "Ga 0.008 -9.186 15.895", "Ga 0.012 -5.518 8.144", "N -1.581 -6.430 7.519", "Ga 0.009 -5.511 13.305", "N 0.010 -5.507 10.061", "Ga -1.585 -6.434 10.714", "N -1.581 -6.429 12.657", "N 0.008 -5.511 15.249", "Ga -1.584 -6.430 15.895", "Ga -1.644 -2.791 8.101", "N -3.171 -3.669 7.463", "Ga -1.584 -2.756 13.301", "N -1.575 -2.750 10.059", "Ga -3.173 -3.673 10.697", "N -3.174 -3.673 12.649", "N -1.584 -2.755 15.247", "Ga -3.175 -3.674 15.895", "Ga 0.012 -11.021 8.145", "N -4.764 -0.917 7.519", "Ga 0.009 -11.024 13.304", "N 0.010 -11.023 10.062", "Ga -4.772 -0.921 10.714", "N -4.764 -0.916 12.657", "N 0.008 -11.024 15.249", "Ga -4.767 -0.917 15.895", "Ga -3.171 -10.947 8.100", "N -1.578 -0.917 7.519", "Ga -3.174 -11.021 13.301", "N -6.355 -0.004 10.058", "Ga -1.573 -0.921 10.714", "N -1.583 -0.916 12.657", "N -3.175 -11.024 15.247", "Ga -1.583 -0.917 15.895", "H 1.619 -6.418 6.500", "H 0.011 -3.691 6.502", "H 0.011 -9.200 6.503", "H -1.595 -6.419 6.500", "H -4.747 -0.907 6.501", "H -1.595 -0.907 6.501", "Ga -1.585 -8.269 18.488", "N -3.176 -9.187 17.840", "Ga -1.587 -8.270 23.672", "N -1.586 -8.269 20.433", "Ga -3.178 -9.188 21.081", "N -3.179 -9.189 23.026", "Ga -3.176 -5.512 18.488", "N 1.598 -6.431 17.840", "Ga -3.178 -5.513 23.673", "N -3.178 -5.513 20.433", "Ga 1.597 -6.432 21.081", "N 1.596 -6.432 23.026", "Ga -4.768 -2.756 18.488", "N 0.007 -3.674 17.840", "Ga -4.770 -2.757 23.674", "N -4.769 -2.756 20.433", "Ga 0.006 -3.675 21.081", "N 0.004 -3.676 23.026", "Ga 1.598 -8.268 18.488", "N 0.007 -9.187 17.840", "Ga 1.595 -8.270 23.674", "N 1.597 -8.269 20.433", "Ga 0.006 -9.188 21.080", "N 0.005 -9.188 23.025", "Ga 0.007 -5.512 18.487", "N -1.585 -6.431 17.840", "Ga 0.004 -5.513 23.673", "N 0.006 -5.513 20.433", "Ga -1.586 -6.431 21.080", "N -1.587 -6.432 23.025", "Ga -1.585 -2.756 18.488", "N -3.176 -3.674 17.841", "Ga -1.588 -2.757 23.672", "N -1.586 -2.756 20.433", "Ga -3.178 -3.675 21.080", "N -3.179 -3.676 23.026", "Ga 0.007 -11.025 18.487", "N -4.768 -0.918 17.840", "Ga 0.004 -11.026 23.672", "N 0.005 -11.026 20.433", "Ga -4.769 -0.919 21.080", "N -4.770 -0.919 23.026", "Ga -3.176 -11.025 18.488", "N -1.585 -0.918 17.840", "Ga -3.179 -11.026 23.675", "N -3.177 -11.025 20.433", "Ga -1.586 -0.919 21.080", "N -1.587 -0.919 23.026", "Ga -1.583 -8.270 28.875", "N -1.588 -8.270 25.616", "Ga -3.177 -9.188 26.267", "N -3.176 -9.187 28.213", "N -1.572 -8.263 30.833", "Ga -3.195 -9.195 31.464", "Ga -3.177 -5.516 28.865", "N -3.179 -5.514 25.618", "Ga 1.595 -6.431 26.265", "N 1.595 -6.431 28.211", "N -3.171 -5.505 30.819", "Ga 1.585 -6.441 31.477", "Ga -4.774 -2.761 28.853", "N -4.771 -2.758 25.620", "Ga 0.001 -3.675 26.265", "N -0.002 -3.675 28.210", "N -4.773 -2.749 30.799", "Ga 0.002 -3.680 31.515", "Ga 1.589 -8.273 28.848", "N 1.594 -8.271 25.621", "Ga 0.001 -9.191 26.266", "N -0.002 -9.193 28.211", "N 1.596 -8.271 30.784", "Ga 0.023 -9.182 31.583", "Ga -0.002 -5.514 28.856", "N 0.002 -5.514 25.619", "Ga -1.589 -6.435 26.267", "N -1.591 -6.437 28.213", "N 0.009 -5.517 30.797", "Ga -1.576 -6.430 31.560", "Ga -1.590 -2.755 28.868", "N -1.590 -2.757 25.617", "Ga -3.179 -3.677 26.268", "N -3.179 -3.679 28.215", "N -1.579 -2.757 30.817", "Ga -3.187 -3.674 31.514", "Ga 0.005 -11.024 28.876", "N 0.003 -11.026 25.616", "Ga -4.769 -0.919 26.267", "N -4.767 -0.919 28.214", "N 0.017 -11.022 30.832", "Ga -4.788 -0.921 31.478", "Ga -6.368 -0.005 28.847", "N -3.180 -11.027 25.621", "Ga -1.591 -0.920 26.265", "N -1.595 -0.921 28.210", "N -3.184 -11.022 30.786", "Ga -1.578 -0.914 31.561", "Pd 1.801 -9.853 33.587", "Pd -2.600 -10.452 35.563", "Pd -3.825 -0.038 37.519", "Pd -2.052 -8.637 33.638", "Pd -0.114 -9.221 35.594", "Pd 1.839 -9.832 37.515", "Pd 0.381 -7.385 33.591", "Pd -4.011 -8.010 35.554", "Pd -2.058 -8.615 37.516", "Pd 0.058 -1.286 33.605", "Pd -4.365 -1.871 35.570", "Pd -2.408 -2.487 37.518", "Pd -3.832 -0.032 33.640", "Pd -1.880 -0.648 35.591", "Pd 0.071 -1.260 37.513", "Pd -4.871 -3.747 33.615", "Pd -2.947 -4.319 35.577", "Pd -0.991 -4.935 37.515", "Pd -2.424 -2.462 33.631", "Pd -0.463 -3.106 35.576", "Pd -4.882 -3.715 37.511", "Pd -3.452 -6.202 33.625", "Pd -1.529 -6.770 35.588", "Pd 0.424 -7.382 37.515", "Pd -1.019 -4.915 33.615", "Pd 0.950 -5.563 35.559", "Pd -3.471 -6.166 37.511", "Pd -1.874 -0.652 39.434", "Pd 0.071 -1.266 41.363", "Pd -4.347 -1.881 43.294", "Pd -2.399 -2.497 45.216", "Pd -0.452 -3.114 47.128", "Pd -4.872 -3.726 49.055", "Pd -2.584 -10.451 39.438", "Pd -3.818 -0.041 41.363", "Pd -1.871 -0.657 43.293", "Pd 0.076 -1.272 45.216", "Pd -4.342 -1.889 47.128", "Pd -2.397 -2.501 49.055", "Pd -0.107 -9.225 39.434", "Pd 1.839 -9.841 41.363", "Pd -2.579 -10.457 43.294", "Pd -3.813 -0.047 45.216", "Pd -1.866 -0.663 47.128", "Pd 0.079 -1.276 49.055", "Pd -0.458 -3.104 39.434", "Pd -4.880 -3.716 41.364", "Pd -2.933 -4.331 43.294", "Pd -0.985 -4.948 45.216", "Pd 0.963 -5.564 47.128", "Pd -3.458 -6.176 49.055", "Pd -4.353 -1.876 39.437", "Pd -2.403 -2.492 41.363", "Pd -0.456 -3.107 43.293", "Pd -4.875 -3.722 45.216", "Pd -2.927 -4.339 47.128", "Pd -0.982 -4.951 49.055", "Pd 0.956 -5.554 39.437", "Pd -3.465 -6.166 41.364", "Pd -1.518 -6.781 43.294", "Pd 0.430 -7.398 45.216", "Pd -3.988 -8.014 47.128", "Pd -2.043 -8.627 49.055", "Pd -2.939 -4.325 39.434", "Pd -0.990 -4.941 41.363", "Pd 0.958 -5.557 43.294", "Pd -3.460 -6.173 45.217", "Pd -1.513 -6.789 47.128", "Pd 0.433 -7.402 49.055", "Pd -3.997 -8.002 39.439", "Pd -2.049 -8.616 41.364", "Pd -0.103 -9.232 43.293", "Pd 1.844 -9.848 45.216", "Pd -2.574 -10.464 47.128", "Pd -3.811 -0.051 49.055", "Pd -1.524 -6.774 39.433", "Pd 0.425 -7.391 41.363", "Pd -3.993 -8.007 43.294", "Pd -2.045 -8.623 45.217", "Pd -0.098 -9.239 47.128", "Pd 1.847 -9.852 49.055"], "doped": ["Ga -1.651 -8.303 8.094", "N -3.171 -9.187 7.453", "Ga -1.588 -8.265 13.297", "N -1.575 -8.260 10.052", "Ga -3.175 -9.183 10.690", "N -3.178 -9.182 12.643", "N -1.590 -8.263 15.243", "Ga -3.181 -9.182 15.892", "Ga -3.171 -5.426 8.096", "N 1.604 -6.429 7.511", "Ga -3.178 -5.505 13.297", "N -3.174 -5.519 10.053", "Ga 1.604 -6.432 10.709", "N 1.596 -6.426 12.652", "N -3.181 -5.506 15.243", "Ga 1.593 -6.426 15.892", "Ga -4.698 -2.791 8.094", "N 0.012 -3.673 7.513", "Ga -4.768 -2.752 13.297", "N -4.772 -2.748 10.052", "Ga 0.008 -3.659 10.708", "N 0.005 -3.671 12.652", "N -4.772 -2.751 15.244", "Ga 0.001 -3.669 15.892", "Ga 1.675 -8.303 8.093", "N 0.012 -9.180 7.515", "Ga 1.598 -8.265 13.297", "N 1.592 -8.260 10.051", "Ga 0.009 -9.173 10.708", "N 0.005 -9.184 12.652", "N 1.593 -8.263 15.243", "Ga 0.001 -9.182 15.892", "Ga 0.012 -5.518 8.137", "N -1.581 -6.430 7.512", "Ga 0.005 -5.507 13.301", "N 0.009 -5.505 10.055", "Ga -1.587 -6.432 10.709", "N -1.585 -6.426 12.652", "N 0.002 -5.507 15.246", "Ga -1.591 -6.426 15.892", "Ga -1.644 -2.791 8.094", "N -3.171 -3.669 7.456", "Ga -1.588 -2.752 13.297", "N -1.577 -2.748 10.052", "Ga -3.174 -3.671 10.691", "N -3.178 -3.670 12.644", "N -1.590 -2.751 15.243", "Ga -3.182 -3.669 15.892", "Ga 0.012 -11.021 8.138", "N -4.764 -0.917 7.512", "Ga 0.005 -11.020 13.300", "N 0.009 -11.021 10.056", "Ga -4.774 -0.919 10.708", "N -4.768 -0.913 12.652", "N 0.002 -11.020 15.245", "Ga -4.773 -0.913 15.892", "Ga -3.171 -10.947 8.093", "N -1.578 -0.917 7.512", "Ga -3.178 -11.018 13.297", "N -6.357 -0.002 10.051", "Ga -1.575 -0.919 10.708", "N -1.587 -0.913 12.652", "N -3.181 -11.019 15.243", "Ga -1.590 -0.913 15.892", "H 1.619 -6.418 6.493", "H 0.011 -3.691 6.494", "H 0.011 -9.200 6.496", "H -1.595 -6.419 6.493", "H -4.747 -0.907 6.494", "H -1.595 -0.907 6.494", "Ga -1.594 -8.263 18.486", "N -3.185 -9.182 17.838", "Ga -1.600 -8.262 23.675", "N -1.597 -8.263 20.432", "Ga -3.189 -9.181 21.081", "N -3.192 -9.180 23.028", "Ga -3.185 -5.506 18.486", "N 1.590 -6.425 17.838", "Ga -3.192 -5.506 23.673", "N -3.189 -5.506 20.432", "Ga 1.586 -6.425 21.081", "N 1.582 -6.426 23.027", "Ga -4.777 -2.750 18.486", "N -0.002 -3.669 17.838", "Ga -4.783 -2.749 23.674", "N -4.780 -2.749 20.432", "Ga -0.006 -3.668 21.080", "N -0.009 -3.668 23.026", "Ga 1.589 -8.263 18.486", "N -0.002 -9.181 17.838", "Ga 1.581 -8.263 23.678", "N 1.586 -8.262 20.432", "Ga -0.006 -9.181 21.080", "N -0.009 -9.180 23.026", "Ga -0.002 -5.506 18.486", "N -1.593 -6.425 17.838", "Ga -0.010 -5.506 23.674", "N -0.005 -5.506 20.432", "Ga -1.597 -6.425 21.080", "N -1.600 -6.425 23.026", "Ga -1.594 -2.750 18.486", "N -3.185 -3.669 17.838", "Ga -1.601 -2.749 23.671", "N -1.597 -2.749 20.432", "Ga -3.189 -3.668 21.079", "N -3.192 -3.668 23.025", "Ga -0.002 -11.019 18.486", "N -4.776 -0.912 17.838", "Ga -0.010 -11.017 23.674", "N -0.006 -11.019 20.432", "Ga -4.780 -0.911 21.080", "N -4.783 -0.911 23.026", "Ga -3.185 -11.019 18.486", "N -1.593 -0.912 17.838", "Ga -3.192 -11.018 23.676", "N -3.188 -11.018 20.432", "Ga -1.597 -0.911 21.080", "N -1.601 -0.911 23.026", "Ga -1.606 -8.259 28.895", "N -1.602 -8.263 25.621", "Ga -3.194 -9.178 26.272", "N -3.195 -9.178 28.216", "N -1.640 -8.217 30.843", "Ga -3.220 -9.172 31.431", "Ga -3.196 -5.505 28.864", "N -3.194 -5.506 25.619", "Ga 1.579 -6.424 26.267", "N 1.577 -6.420 28.212", "N -3.192 -5.466 30.820", "Ga 1.577 -6.429 31.458", "Ga -4.793 -2.753 28.848", "N -4.786 -2.749 25.620", "Ga -0.015 -3.667 26.262", "N -0.019 -3.668 28.208", "N -4.802 -2.751 30.796", "Ga -0.012 -3.680 31.511", "Ga 1.571 -8.262 28.867", "N 1.577 -8.263 25.626", "Ga -0.016 -9.182 26.280", "N -0.022 -9.185 28.229", "N 1.608 -8.230 30.793", "Zn -0.004 -9.182 31.530", "Ga -0.019 -5.506 28.853", "N -0.014 -5.506 25.620", "Ga -1.605 -6.427 26.269", "N -1.609 -6.426 28.216", "N -0.009 -5.510 30.799", "Ga -1.604 -6.414 31.530", "Ga -1.605 -2.745 28.865", "N -1.605 -2.748 25.617", "Ga -3.194 -3.669 26.266", "N -3.195 -3.667 28.214", "N -1.584 -2.756 30.819", "Ga -3.204 -3.646 31.497", "Ga -0.012 -11.021 28.892", "N -0.013 -11.016 25.619", "Ga -4.784 -0.910 26.268", "N -4.786 -0.911 28.215", "N -0.001 -11.086 30.837", "Ga -4.807 -0.917 31.450", "Ga -6.387 0.005 28.841", "N -3.195 -11.018 25.622", "Ga -1.608 -0.911 26.265", "N -1.612 -0.913 28.210", "N -3.204 -11.012 30.785", "Ga -1.594 -0.909 31.543", "Pd 1.861 -9.863 33.592", "Pd -2.541 -10.454 35.543", "Pd -3.784 -0.043 37.505", "Pd -1.995 -8.642 33.597", "Pd -0.068 -9.232 35.571", "Pd 1.881 -9.839 37.500", "Pd 0.442 -7.363 33.606", "Pd -3.960 -8.019 35.543", "Pd -2.016 -8.625 37.505", "Pd 0.092 -1.291 33.594", "Pd -4.320 -1.877 35.559", "Pd -2.369 -2.493 37.506", "Pd -3.776 -0.064 33.609", "Pd -1.834 -0.655 35.580", "Pd 0.112 -1.262 37.500", "Pd -4.837 -3.750 33.611", "Pd -2.903 -4.330 35.570", "Pd -0.955 -4.945 37.506", "Pd -2.377 -2.486 33.624", "Pd -0.422 -3.110 35.572", "Pd -4.843 -3.720 37.498", "Pd -3.406 -6.203 33.611", "Pd -1.488 -6.786 35.576", "Pd 0.464 -7.395 37.500", "Pd -0.973 -4.929 33.614", "Pd 0.994 -5.563 35.565", "Pd -3.430 -6.178 37.502", "Pd -1.841 -0.657 39.423", "Pd 0.098 -1.272 41.355", "Pd -4.331 -1.886 43.289", "Pd -2.391 -2.500 45.214", "Pd -0.452 -3.114 47.128", "Pd -4.872 -3.726 49.055", "Pd -2.550 -10.459 39.430", "Pd -3.792 -0.048 41.356", "Pd -1.854 -0.662 43.288", "Pd 0.084 -1.275 45.214", "Pd -4.342 -1.889 47.128", "Pd -2.397 -2.501 49.055", "Pd -0.074 -9.232 39.425", "Pd 1.865 -9.847 41.357", "Pd -2.562 -10.462 43.289", "Pd -3.805 -0.050 45.214", "Pd -1.866 -0.663 47.128", "Pd 0.079 -1.276 49.055", "Pd -0.426 -3.109 39.424", "Pd -4.854 -3.723 41.354", "Pd -2.916 -4.335 43.288", "Pd -0.977 -4.950 45.214", "Pd 0.963 -5.564 47.128", "Pd -3.458 -6.176 49.055", "Pd -4.319 -1.883 39.424", "Pd -2.378 -2.497 41.354", "Pd -0.440 -3.111 43.288", "Pd -4.867 -3.725 45.214", "Pd -2.927 -4.339 47.128", "Pd -0.982 -4.951 49.055", "Pd 0.988 -5.562 39.423", "Pd -3.440 -6.172 41.355", "Pd -1.502 -6.784 43.288", "Pd 0.437 -7.400 45.213", "Pd -3.988 -8.014 47.128", "Pd -2.043 -8.627 49.055", "Pd -2.907 -4.333 39.424", "Pd -0.964 -4.947 41.354", "Pd 0.974 -5.561 43.289", "Pd -3.453 -6.175 45.214", "Pd -1.513 -6.789 47.128", "Pd 0.433 -7.402 49.055", "Pd -3.963 -8.011 39.428", "Pd -2.024 -8.623 41.357", "Pd -0.087 -9.236 43.288", "Pd 1.852 -9.850 45.214", "Pd -2.573 -10.464 47.128", "Pd -3.811 -0.051 49.055", "Pd -1.490 -6.784 39.425", "Pd 0.450 -7.396 41.357", "Pd -3.977 -8.010 43.289", "Pd -2.038 -8.625 45.214", "Pd -0.098 -9.239 47.128", "Pd 1.847 -9.852 49.055"]}, "notes_on_the_results": {"warnings": ["The clean cell has a built-in field, so its band edges are followed to the boundary, and in r²SCAN its barriers change by 0.03 eV for each Å by which that is placed differently.", "In r²SCAN a site about halfway to the interior of GaN differs from the like site there by −0.32 eV, so that reference depends on its depth or its neighbours.", "In r²SCAN the segregation energy from GaN changes by +0.29 eV at the lower density, so the main value isn't a lone dopant's.", "With spin, a site in the interior of GaN kept a moment, but the metal turned magnetic too. It is given without spin, and so lies somewhat too high."]}, "run_times": ["r²SCAN relaxation in our DFT code, 22 runs (247 atoms): 887 to 4,202 s each on 16 vCPUs (AMD EPYC).", "search of the dopant's sites with the learned potential PET-MAD (247 atoms): 580 s on 16 vCPUs (Intel Xeon).", "r²SCAN single point in our DFT code, 11 runs (247 atoms): 821 to 1,501 s each on 32 vCPUs (AMD EPYC).", "HSE06 single point in our DFT code, 10 runs (247 atoms): 283 to 743 s each on 60 vCPUs (AMD EPYC, Intel Xeon).", "r²SCAN single point in our DFT code, 10 runs (247 atoms): 270 to 447 s each on 16 vCPUs (AMD EPYC).", "run in our DFT code that needed a larger machine, 3 runs (247 to 494 atoms): 340 to 1,786 s each on 60 vCPUs (AMD EPYC, Intel Xeon).", "r²SCAN relaxation in our DFT code, 3 runs (494 atoms): 447 to 1,893 s each on 60 vCPUs (AMD EPYC, Intel Xeon).", "r²SCAN single point in our DFT code, 3 runs (494 atoms): 598 to 1,611 s each on 60 vCPUs (AMD EPYC, Intel Xeon).", "r²SCAN band edges of a bulk crystal in our DFT code, 2 runs (4 atoms): 7 to 9 s each on 16 vCPUs (AMD EPYC).", "HSE06 band edges of a bulk crystal in our DFT code (4 atoms): 11 s on 16 vCPUs (AMD EPYC)."]}